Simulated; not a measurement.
{"formula": "Bi2OSe2", "space_group": "Ibam", "property": "large polarons", "method": {"name": "r²SCAN, by Fröhlich's model and Feynman's solution of it, from the band masses, the Born charges and the vibrations at Γ", "program": "dft", "known_error": "In our tests on six simple semiconductors and halides, the electrons' coupling lay within 20% of the value that follows from measurements in five (listed by Devreese, arXiv:cond-mat/0004497) and was half of it in CuCl (whose measured phonon we took from memory), and holes, edges of d or f bands and compounds of Pb, Bi or Po weren't tested."}, "notes": ["The values leave out spin–orbit coupling.", "The remaining notes are on the crystal's structure and ground state.", "Without spin–orbit coupling, the gap in r²SCAN of a compound of Pb, Bi or Po can be far wider than the real one, as it is in PbTe and Bi₂Te₃.", "With spin–orbit coupling a gap in r²SCAN is usually too narrow, so it needn't be nearer the real one than the gap without."], "caution": "Some of these results are doubtful; see the notes after them.", "values": {"electron_frohlich_coupling": null, "electron_polaron_binding_meV": null, "electron_polaron_mass_m_e": null, "hole_frohlich_coupling": null, "hole_polaron_binding_meV": null, "hole_polaron_mass_m_e": null, "mean_longitudinal_polar_phonon_meV": null}, "structure": {"cell": {"a": 7.041, "b": 11.72, "c": 5.87}, "sites": [["Bi", "8j", 0.2162, 0.0893, 0], ["O", "4a", 0, 0, 0.25], ["Se", "8j", 0.1518, 0.3676, 0]], "relaxed_in": "r²SCAN", "starting_structure": "a calculated one from the Alexandria database"}, "ground_state": {"method": "r²SCAN", "program": "dft", "energy_above_hull_meV_per_atom": 102, "magnetic_order": "none"}, "notes_on_the_results": {"notes": ["A vibration at Γ is imaginary, at 64i cm⁻¹, so the crystal would distort. That vibration's kinetic energy is 69% Se and 29% Bi. The model can't be solved with that vibration. ε∞, which doesn't depend on the vibrations, is 13.61.", "The remaining notes are on the crystal's structure and ground state.", "Another structure of this formula, one from the Materials Project in space group P4/nmm, lies 72 meV per atom below the crystal."]}, "run_times": {"this_property": ["r²SCAN DFPT Γ-point phonons, permittivity and Born charges with their ground state (10 atoms, 120 k-points, 640-point k-mesh for the density and further k-points of its own for the field's response): 3.0 min on 16 vCPUs (Intel Xeon).", "r²SCAN single point with band energies, 2 runs (10 atoms, 48 k-points): 15 s (bands at 106 k-points) and 21 s (bands at 99 k-points) on 16 vCPUs (Intel Xeon).", "r²SCAN single point with band energies, 7 runs (10 atoms, 48 k-points): from 10 s (bands at 6 k-points) to 30 s (bands at 30 k-points) on 4 vCPUs (Intel Xeon), summing to 2.1 min.", "Together these used 66 vCPU-minutes."]}}